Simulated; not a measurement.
{"formula": "SrPd5Sn3", "space_group": "Cmcm", "property": "optical response and colour of a metal", "method": {"name": "r²SCAN", "program": "dft", "known_error": "In our tests on 21 metals, its reflectance near 633 nm missed the measured one by 4 percentage points in the median, but by 19 to 28 in copper, TiN and AuAl₂, and in an earlier test by 38 in VN."}, "notes": ["The spectrum is that of independent particles, without local fields or spin–orbit coupling. The free electrons' damping isn't calculated, but taken as 0.1 eV. The transitions between bands are smeared by 0.1 eV, and their lifetimes, which would smooth peaks and dips, are left out.", "A reflectance is a flat surface's at normal incidence, and the colour is that of its mirror reflection in daylight. They and ε are means over polarisations. The film is free-standing and has that mean ε, and the sunlight is AM1.5G. The sphere is far smaller than the wavelength, and a value for a range is a mean over photon energy.", "The lowest plasmon is taken as the first energy at which ε₁ rises through zero with an ε₂ under 2, or under 5 if that zero is sharp. The strongest peak of energy loss can lie far higher. Over 8 eV ε₁ often grazes zero, so the plasmon can be many eV wide, and another zero could have counted. Its energy hasn't been tested against measurement."], "structure": {"cell": {"a": 4.146, "b": 13.761, "c": 13.379}, "sites": [["Sr", "4c", 0, 0.1631, 0.25], ["Pd", "4a", 0, 0, 0], ["Pd", "8f", 0, 0.1927, 0.5713], ["Pd", "8f", 0, 0.4558, 0.1438], ["Sn", "4c", 0, 0.8935, 0.25], ["Sn", "8f", 0, 0.3772, 0.5406]], "relaxed_in": "r²SCAN", "starting_structure": "a calculated one from the Alexandria database"}, "values": {"unscreened_plasma_energy_of_free_electrons_eV": 3.39, "least_unscreened_plasma_energy_over_polarisations_eV": 2.99, "polarisation_of_plasmon_and_onset": "along a", "lowest_plasmon_eV": 11.98, "interband_onset_eV": null, "reflectance_percent": {"450 nm": 52, "550 nm": 58, "633 nm": 60, "650 nm": 61}, "permittivity_at_633_nm": {"ε1": -7.1, "ε2": 14}, "interband_ε2": {"0.5 eV": 84, "0.75 eV": 53, "1 eV": 39, "1.25 eV": 30, "1.5 eV": 20, "2 eV": 14, "3 eV": 7.5, "5 eV": 5.4}, "plasmonic_quality_−ε1/ε2_at_633_nm": 0.49, "colour_CIELAB": {"L*": 81, "a*": 0, "b*": 6, "C*": 6}, "sunlight_absorbed_by_an_opaque_piece_percent": 37, "daylight_through_a_10_nm_film_percent": 33, "width_of_hyperbolic_range_eV": 0.0, "absorption_of_a_small_sphere_in_water_um2_per_um3": {"400 to 700 nm": 26, "700 to 1350 nm": 5.2}, "mean_interband_ε2_from_800_to_2500_nm": 42}, "ground_state": {"method": "r²SCAN", "program": "dft", "energy_above_hull_meV_per_atom": 40, "magnetic_order": "none"}, "notes_on_the_results": {"notes": ["The free electrons' plasma energy is 3.39 eV (4.1 along a, 3.0 along b and 3.0 along c). The plasmon is given for light polarised along a, where the crystal conducts best. That polarisation's ε₁ first rises through zero at 6.47 eV, but with an ε₂ of 3.3 that is too damped to count as a plasmon. With such a loss a zero counts only if its width is under a fifth of its energy, and this one's width is 4.20 eV. The lowest zero that is sharp, or has little loss, is the plasmon at 11.98 eV.", "For light polarised along a, the ε₂ of the transitions between bands is already over 1 at 0.3 eV, the lowest energy that is looked at, so no onset is given. A clear window, in which it stays under 1 just above the plasmon, is looked for only where the plasmon lies under 5 eV.", "At 633 nm, depending on the polarisation, it reflects 63% along a, 60% along b and 58% along c, a contrast of 4 points by the unrounded values.", "The absorption of a small sphere of it in water has no strong, clear peak between 0.5 and 5 eV, but rises to 73 μm² per μm³ by 5 eV. The sphere's plasmon needs ε₁ near −3.5 and a small ε₂.", "From 3.93 eV to 5.25 eV, ε₁ is negative for one polarisation and positive for another, and that is the widest of several such stretches. But to count as hyperbolic it has to be larger in size than ε₂ in both, and no such range is 0.05 eV wide. Within that stretch it comes nearest at 4.87 eV, where ε is −0.53 + 5.2i along a, 0.68 + 6.3i along b and −0.52 + 5.6i along c."]}, "run_times": {"this_property": ["r²SCAN single point with independent-particle optics (18 atoms, 192 k-points, 313 bands, k·p interpolation between the k-points): 2.4 min on 16 vCPUs (Intel Xeon)."]}}